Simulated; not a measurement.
{"formula": "Rb3AcU2Te6", "space_group": "C2/m", "property": "refractive index and optical absorption", "method": {"name": "r²SCAN+rVV10 by independent particles, moved to HSE06's gap, without excitons, local fields, phonons or spin–orbit coupling", "program": "dft", "known_error": "We have no test on magnets, and in our tests on 54 other crystals with direct gaps over 1.2 eV, it missed the refractive index measured below the gap by 3% on average."}, "notes": ["Spin–orbit coupling, which is left out, splits a partly filled f shell, and may change the gap and this spectrum markedly.", "The onsets share the error of HSE06's gap. We have no test on such magnets, and in our tests on four magnetic dioxides of actinides HSE06 missed the measured gap by 0.3 eV on average.", "Coordinates of k are in the reciprocal axes of the conventional cell.", "The remaining notes are on the crystal's structure and ground state.", "A partly filled 5f shell has several states in r²SCAN, and a calculation can end in one that is up to 0.1 eV per atom above the lowest, with another gap and another ranking of the magnetic orders.", "The ground state's moments on uranium are the spins alone, without the orbital moments that spin–orbit coupling brings. The real moments on uranium, and their order, may be quite different, or they may vanish.", "The ground state's two gaps alone don't show whether spin–orbit coupling has inverted the bands.", "With spin–orbit coupling a gap in r²SCAN+rVV10 is usually too narrow, unless the bands are inverted, so it needn't be nearer the real one than the gap without.", "r²SCAN+rVV10 can choose the wrong magnetic order, or give one to a crystal that really has none."], "caution": "Some of these results are doubtful; see the notes after them.", "values": {"refractive_index_at_long_wavelengths": 2.44, "electronic_permittivity": 5.96, "refractive_index_at_589_nm": 2.28, "refractive_index_at_589_nm_by_polarisation": {"along b": 2.26, "at 3° from a": 2.27, "nearly perpendicular to the ab plane": 2.3}, "birefringence_at_long_wavelengths": 0.234, "birefringence_at_589_nm": 0.039, "abbe_number": null, "onset_of_direct_absorption_at_1_per_μm_eV": 1.32, "onset_above_band_gap_eV": 0.34, "onset_of_direct_absorption_at_10_per_μm_eV": 3.47, "direct_absorption_at_589_nm_per_μm": 3.8, "efficiency_of_an_ideal_solar_cell_0.5_μm_thick_by_direct_absorption_percent": 21.2}, "structure": {"cell": {"a": 8.148, "b": 14.113, "c": 8.869, "beta": 107.86}, "sites": [["Rb", "2a", 0, 0, 0], ["Rb", "4g", 0, 0.3365, 0], ["Ac", "2d", 0, 0.5, 0.5], ["U", "4h", 0, 0.1671, 0.5], ["Te", "4i", 0.2255, 0, 0.7099], ["Te", "8j", 0.2428, 0.3278, 0.7111]], "relaxed_in": "r²SCAN+rVV10", "starting_structure": "a calculated one from the Alexandria database"}, "ground_state": {"method": "r²SCAN+rVV10", "program": "dft", "energy_above_hull_meV_per_atom": 4, "magnetic_order": "ferromagnetic", "kind_of_order_is_decided_in_this_method": false}, "notes_on_the_results": {"notes": ["Every transition is moved up by 0.85 eV, which makes the least direct gap 1.32 eV, as in HSE06. The band gap in HSE06 is 0.98 eV, and without phonons nothing is absorbed between the two.", "The transition across r²SCAN+rVV10's least direct gap, at the zone-boundary point k = (0, 1, 0), is weak: its Kane energy 2|p|²/m is 0.26 eV, as a mean over polarisations. The first transition at that point whose mean Kane energy is 1 eV or more lies 1.99 eV higher.", "The polarisations' onsets lie close together: their spread, from where one reaches 1 per μm to where all do, is 0.05 eV.", "Up to 8 eV, the mean ε₂, smoothed by 0.1 eV, has peaks of 2.5 at 1.6 eV, 6.5 at 4.1 eV and 8.6 at 6.5 eV.", "Light of 589 nm lies above the direct gap, so the index there is the real part of a complex one, which we haven't tested and which can change fast with the wavelength. The mean index rises by 0.1624 from 656 to 486 nm, for an Abbe number of 7.9, which doesn't count, since the crystal absorbs at or near those wavelengths.", "The mean indices, the absorption, its onsets and the efficiency are from n and k averaged over the three principal polarisations, whose permittivities are the eigenvalues of the complex tensor. The electronic permittivity is the mean of those eigenvalues in the static limit, and so needn't be the mean index squared. At 589 nm the three polarisations have indices of 2.26, 2.27 and 2.30, and coefficients 4πk/λ of 4.3, 4.3 and 2.6 per μm. Where the polarisations differ much, a real film or powder can be far from their mean, depending on its grains' size and orientation.", "Sunlight (AM1.5G) offers 49.2 mA/cm² above the band gap of 0.98 eV, of which a film 500 nm thick on a mirror, with no reflection at its front, absorbs 33.7 by direct transitions. With only the radiative loss of a perfect absorber with that gap, a film's efficiency would be 21.2%. With so indirect a gap a real film also absorbs with a phonon's help, as silicon does, and could be far more efficient. That is as uncertain as the absorption near the edge.", "The shift exceeds the gap that it corrects, so the strength of the absorption near the edge is uncertain. Where that absorption is strong, the index is uncertain too, even at long wavelengths. In a magnet one shift for all transitions is crude, and those within an ion's own shell, which colour many such crystals, are missing. With uranium, spin–orbit coupling could lower the edge by anything from almost nothing to about 1.2 eV, and no value from this spectrum is corrected for that. If p, d or f levels of uranium and Te form a band edge, spin–orbit coupling mixes them, which can brighten a weak or forbidden transition, though not one that parity forbids. r²SCAN+rVV10 misplaces the f levels of uranium, so the transitions from or to them are unreliable.", "The remaining notes are on the crystal's structure and ground state.", "The magnetic order is undecided, since the lowest states are too close to rank with confidence.", "The gap depends on the order: in r²SCAN+rVV10 and on the same k-points, another state, with opposed spins and no net moment, has a gap that is 0.09 eV wider.", "In r²SCAN+rVV10, a gap as narrow as this crystal's is often half the real one, or less.", "A run with spin–orbit coupling can settle in several states, so it was started both afresh and from the saved density of a run without the coupling. The start from the density gives the values with the coupling, since it ended 17 meV per uranium atom below the fresh start, which had a gap of 0.22 eV. These starts can't rule out a still lower state. Each run that read the density was on the DFT code, and its time includes a repeat of the run that saved it."]}, "run_times": {"this_property": ["HSE06 single point with band energies, 2 runs (12 atoms, 12 k-points, bands at 4 k-points, spin-polarised): 7.0 to 16 min each on 32 vCPUs (Intel Xeon).", "PBEsol+U single point, 2 runs (12 atoms, 6 k-points, spin-polarised): 22 to 66 s each on 4 vCPUs (Intel Xeon).", "PBEsol+U search for the lowest filling of the orbitals (12 atoms, 6 k-points, spin-polarised, light settings): 3.5 min on 4 vCPUs (Intel Xeon).", "r²SCAN+rVV10 single point with independent-particle optics (12 atoms, 100 k-points, 117 empty bands, k·p interpolation between the k-points, spin-polarised): 21 min on 32 vCPUs (Intel Xeon).", "r²SCAN+rVV10 single point with independent-particle optics (12 atoms, 100 k-points, 1 k-point for the optics, 54 empty bands, spin-polarised): 7.8 min on 16 vCPUs (Intel Xeon).", "Together these used 26 vCPU-hours."]}}